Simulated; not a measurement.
{"film": "amorphous In–Zn oxide (In:Zn = 1:1)", "defect": "one added O", "series": "Added O atoms in amorphous In–Zn oxide (In:Zn = 1:1), from site to site", "method": "Plane-wave PAW DFT in our DFT code, at the one k-point (¼, ¼, ¼) and at the film's own fixed lattice. r²SCAN found the structures, with the middle of a smooth cutoff at 330 eV in the searches and then at 540 eV. HSE06, DD-PBE0 and HISS are single points at those structures, at 510 eV. DD-PBE0 has 1/ε∞ = 0.248 of exact exchange, by the film's calculated ε∞, and HISS is a double range-separated hybrid. An even number of electrons was relaxed without spin, and then tested for a lower magnetic state in r²SCAN, but in the hybrids only at a peroxide's saddles with a narrow gap. \"HSE06, relaxed\" is no single point, but has each structure converged again in HSE06. At each charge DFT relaxed starting structures about the site. Where a first round of those gave a form of the wanted sort, with an even number of electrons, a learned potential proposed more. The lowest form of that sort was taken, which needn't be the lowest in the cell. Where hops were searched, it then settled, step by step, into any lower minimum that it reaches with its charge kept, either over less than 0.2 eV or, if that minimum is no hop away, by a way no higher than its lowest hop. The film wasn't annealed about it. At −2 the added O is an oxide ion like the rest, and is taken to be the one that is left over when all O are matched to the perfect film's sites by the least movement. At 0 two O are bonded, as a peroxide. The first starts lay within about 3.5 Å of the chosen O, and were followed wherever they relaxed to. The charge −1, which has one hole within 4.2 Å of the added O, was searched from their forms. A single hole counts as trapped if two atoms have at least 0.45 of its spin in r²SCAN, by Hirshfeld's moments. r²SCAN tends to spread a hole, and to distort the film too little about it. It may find none where a hybrid would, and the hybrids' single points may bind one too weakly. That, or a missed form, would make the correlation energy U too low. So a hole was also relaxed in HSE06 directly, with the metals pushed back from one O near the defect, and the spin set there. It began from r²SCAN's lowest minimum, or from the form with no hole, and r²SCAN's starts may include its result. In \"HSE06, relaxed\", levels and comparisons between sites take the lower of the two forms, unless that hole went over 4.2 Å away. Where it's over 0.1 eV the lower, those comparisons leave out the other methods' values that involve this charge, as a film's means always do. They leave out those values in every method where HSE06's hole didn't stay at the defect, and r²SCAN's lies over 0.2 eV above one that spread or went elsewhere. A formation energy has the Fermi level at the same method's conduction edge, counts O from ½O₂ at rest, and has Kumagai and Oba's correction for a charge's images. A level (q/q′) is the Fermi level at which those charges' lowest forms tie. Unless they say otherwise, levels are counted from the same method's conduction edge in the perfect cell, with its atoms at rest, so a positive one is in the band. The valence edge is that cell's highest filled level, and a level under it means that the holes would rather be in the band. Two charges' forms may lie at different places, and what is calculated from both then includes the energy of that move. The edges are from a 2×2×2 mesh through Γ. Electrons that spread over more than a quarter of the atoms are the band's, and give no value. Atoms' charges and spins, lengths and harmonic wavenumbers are r²SCAN's, the last with all but the defect's own atoms held. A free energy adds the ideal gases, those atoms' modes and an O₂'s spin states, less the chosen O's three modes for each O of the film that those atoms include or replace, and no other change in the film's vibrations or edges. To see whether the glass itself had relaxed, each of r²SCAN's forms was undone and relaxed, which can miss a gain. A form one hop away wasn't, and may include one. It's the end of a hop that was recorded, and others may end lower. In, Ga and Zn count as bonded to O, F or N within 2.65, 2.35 and 2.5 Å, and to Cl within 0.35 more. Two anions are bonded within 2.1 Å, or 2.3 with Cl. A metal's count of O leaves out an added O₂. Its bond to O is broken or made if it passes that length by 0.15 Å on both sides. Coordinates are in Å from the middle of the defect's anions, or from the O that has most of a lone hole, as are a form's distances to the chosen site and to other forms. The film's change leaves out any atom that is added or taken out, with its bonds.", "film's_making": "The film is modelled by 7 cubic, periodic and stoichiometric cells of 162 atoms, with no surface and no hydrogen of their own. A learned potential cooled each from a melt, at 10 K/ps from 1,900 to 700 K, at no pressure. 5 more of this film's cells were dropped for beginning to crystallise. r²SCAN relaxed the cells to zero pressure, though a cube keeps a shear stress of about 1 GPa, and aged them: it put a vacancy (neutral, and +2) or a proton at each O, or a hydride beside each metal atom, relaxed, undid that and relaxed again, and kept any form that was over 0.04 eV lower with no O–O or metal–metal bond. A wider search can still find lower ones. A sputtered or ALD film isn't made so, and its structure may differ.", "known_errors": "At 30 sites of ten such defects in three compositions, r²SCAN's search was repeated with up to twice the starts and other random shakes. Of their 55 forms, 51 kept their energy within 0.05 eV. The other four differed by 0.3 to 0.5 eV (20 to 35% of r²SCAN's mean gap), two each way, so a search can miss a lower form. In cells four times as large, relaxed again in r²SCAN at the lower cutoff and with no new search, 55 formation energies moved by 0.13 eV, and 39 levels by 0.12 (root mean squares; both about 9% of that gap). Those of charged added O, of two holes and of two trapped electrons moved by up to 0.5. At the same structures, 16 r²SCAN levels differed in VASP by 0.04 eV, and 47 formation energies by 0.08 (root mean squares; 3 and 6% of that gap). From each method's conduction edge, 27 two-electron levels of added O, and of N, F or Cl in an O's place, lay on average 0.60 eV higher in r²SCAN than in the RPA with G₀W₀'s edge, and 0.42 higher in HSE06 (20 and 14% of G₀W₀'s gap). DD-PBE0's and HISS's differed from the RPA's by 2 and 4% of it (root mean squares).", "lab_check": "No energy or level of this defect in an amorphous film was compared with a measurement, so those and their trends with composition are unchecked. We found no sound measured energy of a peroxide of In, Ga or Zn. In crystals, the enthalpies of making Li₂O₂, SrO₂ and BaO₂ from their metals' oxides and O₂ were compared with measured ones, at 298 K and with r²SCAN's harmonic modes. HSE06's were too high by 0.29 eV for each added O (a root mean square; 49% of their size), which misses our bar of 0.2 eV, DD-PBE0's by 49%, HISS's by 41% and r²SCAN's by 27%. HSE06's changes between metals were off by 17% of the measured changes, within our bar of 50%. HSE06's gap of amorphous InGaZnO₄ is 21% under measured ones, and DD-PBE0's and HISS's are 8 to 9% over.", "cell": {"atoms": "In36 Zn36 O90", "side_Å": 12.79, "film's_density_g/cm³": 6.32}, "site": "cell 5, site 97, an O that was chosen at random, apart from its cell's others", "cell's_gap_eV": {"r²SCAN": 0.99, "HSE06": 2.07, "DD-PBE0": 2.74, "HISS": 2.95, "HSE06, relaxed": 2.12}, "calculated_static_permittivity_in_the_correction": 14.6, "charges": [{"charge": "0", "starting_structures": "48", "it_is": "a peroxide ion", "bonds": ["O–O at 1.467 Å"], "its_anions": [{"atom": "O", "its_metals_(and_how_many_O_each_has)": "Zn at 2.16 Å (5 O), In at 2.18 Å (6 O), In at 2.30 Å (6 O)", "Bader_charge_e": -0.71}, {"atom": "O", "its_metals_(and_how_many_O_each_has)": "Zn at 2.16 Å (5 O), In at 2.16 Å (5 O), In at 2.39 Å (6 O)", "Bader_charge_e": -0.71}], "from_the_chosen_site_Å": 3.46, "film's_change": {"furthest_move": "Zn by 0.51 Å", "move_over_0.5_Å": "1 Zn", "bonds_broken": "1 In–O and 2 Zn–O", "bonds_made": "1 Zn–O"}, "atoms_within_3.5_Å_xyz": "O 0.26 -0.19 0.66; O -0.26 0.19 -0.66; Zn -0.71 1.39 1.75; In -2.34 -0.39 -0.70; In 2.31 -0.87 0.37; Zn 0.30 -0.68 -2.55; In -0.54 -2.09 1.67; In 0.21 2.32 -1.63; O 1.91 -1.35 -1.68; O 0.29 2.85 0.66; O -2.54 1.18 1.06; O -2.26 -2.12 0.47; O -1.85 2.01 -1.74; O 1.62 -1.66 2.35; O -1.78 -0.71 -2.69; O 2.89 1.00 1.49; O 0.54 -3.42 0.12", "its_own_atoms'_wavenumbers_cm⁻¹": [903, 458, 406, 340, 296, 285], "formation_energy_eV": {"r²SCAN": 0.75, "HSE06": 0.93, "DD-PBE0": 0.93, "HISS": 0.87, "HSE06, relaxed": 0.94}, "to_add_for_a_free_energy_eV": {"against": "0.2 bar of O₂"}}, {"charge": "−1", "starting_structures": "9, of which 7 trapped their charge on other atoms", "its_anions": [{"atom": "O", "its_metals_(and_how_many_O_each_has)": "In at 2.23 Å (5 O), In at 2.27 Å (6 O), In at 2.30 Å (5 O)", "Bader_charge_e": -0.95, "spin": 0.59}], "atoms_with_at_least_0.1_of_the_hole's_spin": [{"atom": "O", "its_metals_(and_how_many_O_each_has)": "In at 2.23 Å (5 O), In at 2.27 Å (6 O), In at 2.30 Å (5 O)", "Bader_charge_e": -0.95, "spin": 0.59, "is_the_defect's_own_atom": true}, {"atom": "O", "its_metals_(and_how_many_O_each_has)": "In at 2.03 Å (5 O), In at 2.14 Å (6 O), In at 2.16 Å (6 O)", "Bader_charge_e": -1.11, "spin": 0.29, "from_the_first_Å": 2.33, "is_the_defect's_own_atom": false}], "from_the_chosen_site_Å": 2.71, "film's_change": {"furthest_move": "O by 1.00 Å", "move_over_0.5_Å": "4 O, 1 Zn and 2 In", "bonds_broken": "4 In–O and 4 Zn–O", "bonds_made": "5 In–O and 2 Zn–O"}, "atoms_within_3.5_Å_xyz": "O 0.00 0.00 0.00; In 1.09 0.09 1.95; In -0.76 1.68 -1.32; In 0.84 -1.27 -1.72; O 1.21 1.80 0.86; O -2.59 0.50 -0.89; O -0.14 0.27 -2.80; O 2.58 -0.10 -1.31; O -0.19 -2.82 -0.70; In -2.31 -1.78 -0.54; O 1.19 -1.91 2.23; O -1.94 -2.02 1.52; In 2.74 2.00 -0.65; O -0.38 0.14 3.45", "formation_energy_eV": {"r²SCAN": 0.57, "HSE06": 0.83, "DD-PBE0": 0.52, "HISS": 0.4, "HSE06, relaxed": 0.82}, "of_which_the_images'_correction_in_r²SCAN_eV": 0.03, "the_hole_as_it_relaxed_in_HSE06_directly,_with_that_method's_lengths_and_spins": {"its_anions": [{"atom": "O", "its_metals_(and_how_many_O_each_has)": "In at 2.26 Å (6 O), In at 2.27 Å (5 O), In at 2.33 Å (5 O)", "spin": 0.69}], "atoms_with_at_least_0.1_of_the_hole's_spin": [{"atom": "O", "its_metals_(and_how_many_O_each_has)": "In at 2.26 Å (6 O), In at 2.27 Å (5 O), In at 2.33 Å (5 O)", "spin": 0.69, "is_the_defect's_own_atom": true}, {"atom": "O", "its_metals_(and_how_many_O_each_has)": "In at 2.02 Å (5 O), In at 2.13 Å (6 O), In at 2.15 Å (6 O)", "spin": 0.25, "from_the_first_Å": 2.29, "is_the_defect's_own_atom": false}], "from_the_chosen_site_Å": 2.7, "from_the_other_charges'_forms_Å": {"0": 6.0, "−2": 0.4}, "film's_change": {"furthest_move": "O by 1.01 Å", "move_over_0.5_Å": "4 O, 2 Zn and 2 In", "bonds_broken": "5 In–O and 4 Zn–O", "bonds_made": "5 In–O and 2 Zn–O"}, "formation_energy_eV": {"HSE06, relaxed": 0.82}}}, {"charge": "−2", "starting_structures": "39", "it_is": "an oxide ion", "its_anions": [{"atom": "O", "its_metals_(and_how_many_O_each_has)": "In at 2.17 Å (5 O), In at 2.20 Å (5 O), In at 2.27 Å (6 O), In at 2.36 Å (7 O)", "Bader_charge_e": -1.28}], "from_the_chosen_site_Å": 2.6, "film's_change": {"furthest_move": "O by 1.02 Å", "move_over_0.5_Å": "5 O, 1 In and 1 Zn", "bonds_broken": "4 In–O and 4 Zn–O", "bonds_made": "4 In–O and 2 Zn–O"}, "atoms_within_3.5_Å_xyz": "O 0.00 0.00 0.00; In 1.07 -1.01 -1.59; In 1.17 0.31 1.85; In -0.48 1.90 -1.15; In -1.88 -1.36 -0.38; O -2.41 0.88 -0.80; O 1.46 2.11 1.00; O 0.20 -2.69 -0.58; O 0.14 0.57 -2.70; O -1.69 -1.80 1.68; O 2.82 0.17 -1.14; O 1.40 -1.63 2.36; In 0.19 -3.11 1.56", "its_own_atoms'_wavenumbers_cm⁻¹": [460, 397, 358], "formation_energy_eV": {"r²SCAN": -0.41, "HSE06": -0.45, "DD-PBE0": -1.06, "HISS": -1.32, "HSE06, relaxed": -0.51}, "of_which_the_images'_correction_in_r²SCAN_eV": 0.26, "to_add_for_a_free_energy_eV": {"against": "0.2 bar of O₂"}}], "between_the_charges'_forms_in_r²SCAN_Å": {"0 and −1": 6.0, "0 and −2": 5.8, "−1 and −2": 0.4}, "levels_from_the_conduction_edge_eV": {"(0/−2)": {"r²SCAN": -0.58, "HSE06": -0.69, "DD-PBE0": -0.99, "HISS": -1.09, "HSE06, relaxed": -0.72}, "(0/−1)": {"r²SCAN": -0.18, "HSE06": -0.1, "DD-PBE0": -0.4, "HISS": -0.46, "HSE06, relaxed": -0.12}, "(−1/−2)": {"r²SCAN": -0.98, "HSE06": -1.28, "DD-PBE0": -1.58, "HISS": -1.72, "HSE06, relaxed": -1.33}}, "those_levels_over_the_valence_edge_eV": {"(0/−2)": {"r²SCAN": 0.41, "HSE06": 1.38, "DD-PBE0": 1.74, "HISS": 1.86, "HSE06, relaxed": 1.4}, "(0/−1)": {"r²SCAN": 0.81, "HSE06": 1.97, "DD-PBE0": 2.33, "HISS": 2.49, "HSE06, relaxed": 2.0}, "(−1/−2)": {"r²SCAN": 0.01, "HSE06": 0.79, "DD-PBE0": 1.16, "HISS": 1.23, "HSE06, relaxed": 0.79}}, "correlation_energy_U,_the_second_electron's_level_less_the_first's_eV": {"r²SCAN": -0.8, "HSE06": -1.18, "DD-PBE0": -1.18, "HISS": -1.26, "HSE06, relaxed": -1.21}, "stablest_of_these_charges_at_the_conduction_edge,_before_any_hop": {"r²SCAN": "−2", "HSE06": "−2", "DD-PBE0": "−2", "HISS": "−2", "HSE06, relaxed": "−2"}, "those_methods_agree_on_it": true, "notes": ["At charge −1, r²SCAN's search also reached a form that is 0.18 eV lower, but isn't counted, as it traps its charge on other atoms."], "note_on_the_runs": "A run of rough relaxations has up to four, with the time of all and the steps of the longest.", "run_times": ["rough r²SCAN relaxations of a search, in our DFT code, 39 runs (162 to 163 atoms): 112 to 1,993 s each on 4 vCPUs (AMD EPYC, Intel Xeon).", "relaxations with a learned potential, and not DFT, 2 runs (163 atoms): 7 s each on one shared H100.", "r²SCAN relaxation and single point, in our DFT code, 4 runs (163 atoms): 167 to 344 s each on 8 vCPUs (AMD EPYC).", "single points in HSE06, DD-PBE0, HISS, with the search for lower states, in our DFT code, 4 runs (163 atoms): 45 to 111 s each on one H100.", "HSE06 relaxation and single point, in our DFT code, 5 runs (163 atoms): 20 to 59 s each on one H100.", "r²SCAN force constants by finite differences, in our DFT code, 3 runs (162 to 163 atoms): 156 to 519 s each on 8 vCPUs (AMD EPYC, Intel Xeon).", "the molecule O₂ in each method, in our DFT code (2 atoms): 44 s on one H200.", "rough r²SCAN relaxations of a search, in our DFT code (162 atoms): 44 s on 8 vCPUs (AMD EPYC).", "r²SCAN relaxation and single point, in our DFT code (162 atoms): 14 s on one H200.", "single points in HSE06, DD-PBE0, HISS, with the search for lower states, in our DFT code (162 atoms): 38 s on one H200.", "HSE06 relaxation and single point, in our DFT code (162 atoms): 26 s on one H200.", "single points in r²SCAN, HSE06, DD-PBE0, HISS, with the search for lower states, in our DFT code (162 atoms): 119 s on one H200.", "single points in HSE06, with the search for lower states, in our DFT code (162 atoms): 34 s on one H200."]}